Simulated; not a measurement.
{"formula": "CoRu3", "space_group": "P-6m2", "property": "a calculation that gave no result", "of": {"calculation": "a search for hops in a learned potential", "settings": {"ion": "Ru", "by": "vacancy"}}, "method": {"name": "a search for hops in a learned potential, for the crystal as relaxed in r²SCAN", "program": "UPET 0.3.1, and the DFT code"}, "notes": ["The remaining notes are on the crystal's structure and ground state.", "r²SCAN puts the magnetic metals Cr, Fe and Co too low in energy beside many of their compounds, so one that has been made can seem unstable, most of all where that element is among its competing phases.", "r²SCAN can give a metal moments that are too large, or that the real one lacks, and can choose the wrong order."], "structure": {"cell": {"a": 2.677, "c": 8.337}, "sites": [["Co", "1a", 0, 0, 0], ["Ru", "1b", 0, 0, 0.5], ["Ru", "2h", "1/3", "2/3", 0.2462]], "relaxed_in": "r²SCAN", "starting_structure": "an ordered model of a disordered alloy, made by putting other elements into a structure from the Materials Project or the Crystallography Open Database and relaxing it with the learned potential PET-OMat"}, "ground_state": {"method": "r²SCAN", "program": "dft", "energy_above_hull_meV_per_atom": 108, "magnetic_order": "ferromagnetic"}, "notes_on_the_results": {"notes": ["No barrier is given for Ru by vacancies in all three directions, since the lowest path that was found between Ru's own sites needs a hop of 4.11 Å, while Co's lie 2.57 Å from them, so that a cycle of jumps through those, which isn't tried, may be lower. So DFT had no sound path to calculate. The search ran in the learned potential PET-OMat, in a supercell of 48 atoms that repeats every 9.3 Å, with the crystal's lattice held. The vacancy and its saddles were then relaxed again in a cell of 288 atoms (16.4 Å), whose energies are given. The vacancy is lowest at Ru2. It is 0.24 eV higher at Ru1. Energies are counted from the vacancy's lowest form. The vacancy's lowest hops are one from Ru2 to Ru2, of 2.68 Å along a, with its saddle at 2.10 eV; one from Ru2 to Ru1, of 2.62 Å, at 2.41 eV; one from Ru1 to Ru1, of 2.68 Å along a, at 2.58 eV; one from Ru2 to Ru2, of 4.11 Å along c, at 4.24 eV. Of 7 candidate hops, 4 were followed to a saddle. As the potential relaxes them, without DFT, the hops that it followed to a saddle cross the crystal in all three directions at 4.24 eV, which fails a check and may be far off. That figure doesn't count as a value. Every barrier, place, length and energy here, but the perfect crystal's, comes from structures that the learned potential relaxed and DFT didn't. In the supercell the potential has 2.07 eV for the saddle that limits its own easiest path, and on the same structures, with no atom moved, a second potential, MACE-MPA-0, has 1.94 eV."]}, "run_times": {"this_calculation": ["The learned potential PET-OMat, relaxations and nudged elastic bands for a vacancy's hops (47 atoms, at least 4 paths, minima and saddles relaxed again with 287 atoms): 6.5 min on 16 vCPUs (AMD EPYC)."]}}